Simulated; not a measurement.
{"formula": "KMgVCl6", "space_group": "C2/c", "property": "band gap", "method": {"name": "HSE06, without phonons or spin–orbit coupling", "program": "dft", "known_error": "In our tests on 44 magnetic insulators of 3d metals, HSE06 missed the measured gap, mostly an edge of absorption, by 0.7 eV on average, and was usually too wide."}, "notes": ["The least direct gap is taken within one spin.", "HSE06's band edges were sought on its k-mesh, at points where the ground state's bands lie at or near their edges, and where its own levels pointed to a narrower gap. So a place that symmetry doesn't fix is usually taken from those bands, and is only rough.", "Excitations within a partly filled d shell can absorb light far below this gap.", "Coordinates of k are in the reciprocal axes of the conventional cell.", "The remaining notes are on the crystal's structure and ground state.", "The crystal's structure is within 0.1 Å of space group P-31c.", "r²SCAN+U+rVV10 can choose the wrong magnetic order, or give one to a crystal that really has none.", "With a U, an order of the d orbitals can distort a crystal far more than it really does."], "caution": "The crystal's structure or ground state is in some doubt; see the notes after the results.", "values": {"band_gap_eV": 3.0, "gap_type": "indirect, but nearly direct", "valence_top_at": "zone-boundary point k = (0.5, 0.5, −0.5)", "conduction_bottom_at": "zone-boundary point k = (0, 1, 0)", "least_direct_gap_eV": 3.01, "least_direct_gap_at": "near k = (0.03, 1, −0.35)", "sizes_of_the_largest_moments_within_atomic_spheres_μB": {"V": 1.75}}, "structure": {"cell": {"a": 6.341, "b": 10.983, "c": 13.501, "beta": 90.38}, "sites": [["K", "4a", 0, 0, 0], ["Mg", "4e", 0, 0.3336, 0.25], ["V", "4e", 0, 0.6677, 0.25], ["Cl", "8f", 0.1254, 0.4945, 0.8542], ["Cl", "8f", 0.1766, 0.1881, 0.853], ["Cl", "8f", 0.1921, 0.1811, 0.3523]], "relaxed_in": "r²SCAN+U+rVV10 (U = 1 eV on V)", "starting_structure": "a calculated one from the Alexandria database"}, "ground_state": {"method": "r²SCAN+U+rVV10", "program": "dft", "energy_above_hull_meV_per_atom": 8, "band_gap_eV": 1.55, "magnetic_order": "ferromagnetic", "kind_of_order_is_decided_in_this_method": false}, "notes_on_the_results": {"notes": ["Both edges belong to the majority spin.", "The remaining notes are on the crystal's structure and ground state.", "The crystal's relaxation began in space group P-31c with 18 atoms in the primitive cell, and didn't keep that symmetry.", "The magnetic order is undecided, since the lowest states are too close to rank with confidence."]}, "run_times": {"this_property": ["HSE06 single point with band energies (18 atoms, 24 k-points, bands at 4 k-points, spin-polarised): 2.0 min on 16 vCPUs (Intel Xeon)."]}}